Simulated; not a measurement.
{"formula": "CrSnRuO6", "space_group": "P4_2nm", "property": "infrared spectrum", "method": {"name": "PBEsol+U (U = 2.8 eV on Cr and 3.5 eV on Ru), from the harmonic vibrations at Γ and the Born charges", "program": "dft", "known_error": "In our tests of r²SCAN on 200 measured infrared and Raman lines of 41 crystals, half of the frequencies were within 1.6% and nine in ten within 7%, soft ones worst, but no intensity was compared with a measurement; none of those tests was on a magnet or was in PBEsol+U."}, "notes": ["By symmetry, the optical modes are 3B1 + 9B2, seen in Raman spectra alone; 8A1 + 14E, seen in both Raman and infrared spectra; and 3A2, seen in neither.", "Only a few kinds of bond are examined in naming a mode's motion, so it may also stretch others.", "The lines are at their harmonic, transverse frequencies. Stability away from Γ wasn't calculated. Intensities are areas, averaged over directions and for a mole of the formula as it's written. A relative one has the largest as 100, and is null where symmetry forbids the line. Brackets give the direction of the field that is absorbed. Only the main shares of the kinetic energy are given.", "The values leave out spin–orbit coupling.", "The remaining notes are on the crystal's structure and ground state.", "The magnetic orders were compared without spin–orbit coupling, which is strong on Ru, and can change which is lowest.", "r²SCAN+U can choose the wrong magnetic order, or give one to a crystal that really has none."], "caution": "Some of these results are doubtful; see the notes after them.", "structure": {"cell": {"a": 4.614, "c": 9.216}, "sites": [["Cr", "2a", 0, 0, 0], ["Sn", "2a", 0, 0, 0.3306], ["Ru", "2a", 0, 0, 0.6644], ["O", "4c", 0.1857, 0.1857, 0.8306], ["O", "4c", 0.1974, 0.1974, 0.506], ["O", "4c", 0.199, 0.199, 0.1598]], "relaxed_in": "r²SCAN+U (U = 1 eV on Cr)", "starting_structure": "a calculated one from the Alexandria database"}, "values": {"infrared_active_lines": 22, "strongest_line_cm-1": 481, "its_intensity_km_per_mol": 3684, "total_intensity_km_per_mol": 11043, "highest_polar_longitudinal_frequency_cm-1": 721, "lines": [{"frequency_cm-1": 109, "symmetry": "E (⊥ c)", "relative_intensity": 0, "raman_active": true, "kinetic_energy": "Sn 69%, Ru 23%"}, {"frequency_cm-1": 113, "symmetry": "B1", "relative_intensity": null, "raman_active": true, "kinetic_energy": "O 100%"}, {"frequency_cm-1": 157, "symmetry": "E (⊥ c)", "relative_intensity": 0, "raman_active": true, "kinetic_energy": "Ru 33%, Cr 32%, O 24%"}, {"frequency_cm-1": 176, "symmetry": "B2", "relative_intensity": null, "raman_active": true, "kinetic_energy": "Sn 63%, Ru 18%"}, {"frequency_cm-1": 201, "symmetry": "E (⊥ c)", "relative_intensity": 6, "raman_active": true, "kinetic_energy": "Sn 53%, O 30%"}, {"frequency_cm-1": 205, "symmetry": "A2", "relative_intensity": null, "raman_active": false, "kinetic_energy": "O 100%"}, {"frequency_cm-1": 252, "symmetry": "B2", "relative_intensity": null, "raman_active": true, "kinetic_energy": "Ru 61%, O 20%, Sn 19%"}, {"frequency_cm-1": 262, "symmetry": "A2", "relative_intensity": null, "raman_active": false, "kinetic_energy": "O 100%"}, {"frequency_cm-1": 262, "symmetry": "E (⊥ c)", "relative_intensity": 0, "raman_active": true, "kinetic_energy": "O 80%"}, {"frequency_cm-1": 281, "symmetry": "A1 (∥ c)", "relative_intensity": 3, "raman_active": true, "kinetic_energy": "Sn 62%, Ru 24%"}, {"frequency_cm-1": 282, "symmetry": "E (⊥ c)", "relative_intensity": 0, "raman_active": true, "kinetic_energy": "Cr 37%, Ru 32%, O 31%"}, {"frequency_cm-1": 312, "symmetry": "B2", "relative_intensity": null, "raman_active": true, "kinetic_energy": "Cr 69%, O 22%"}, {"frequency_cm-1": 314, "symmetry": "E (⊥ c)", "relative_intensity": 0, "raman_active": true, "kinetic_energy": "O 60%, Cr 32%"}, {"frequency_cm-1": 318, "symmetry": "E (⊥ c)", "relative_intensity": 1, "raman_active": true, "kinetic_energy": "Cr 42%, O 38%"}, {"frequency_cm-1": 323, "symmetry": "B1", "relative_intensity": null, "raman_active": true, "kinetic_energy": "O 100%"}, {"frequency_cm-1": 337, "symmetry": "E (⊥ c)", "relative_intensity": 35, "raman_active": true, "kinetic_energy": "O 43%, Ru 33%, Cr 18%"}, {"frequency_cm-1": 350, "symmetry": "B1", "relative_intensity": null, "raman_active": true, "kinetic_energy": "O 100%"}, {"frequency_cm-1": 359, "symmetry": "A1 (∥ c)", "relative_intensity": 0, "raman_active": true, "kinetic_energy": "Cr 62%, Ru 33%"}, {"frequency_cm-1": 366, "symmetry": "A2", "relative_intensity": null, "raman_active": false, "kinetic_energy": "O 100%"}, {"frequency_cm-1": 458, "symmetry": "E (⊥ c)", "relative_intensity": 1, "raman_active": true, "kinetic_energy": "O 97%"}, {"frequency_cm-1": 481, "symmetry": "A1 (∥ c)", "relative_intensity": 100, "raman_active": true, "kinetic_energy": "O 71%", "motion": "stretches Ru–O and Cr–O"}, {"frequency_cm-1": 489, "symmetry": "E (⊥ c)", "relative_intensity": 0, "raman_active": true, "kinetic_energy": "O 91%", "motion": "stretches Cr–O"}, {"frequency_cm-1": 513, "symmetry": "E (⊥ c)", "relative_intensity": 0, "raman_active": true, "kinetic_energy": "O 95%"}, {"frequency_cm-1": 538, "symmetry": "B2", "relative_intensity": null, "raman_active": true, "kinetic_energy": "O 94%", "motion": "stretches Cr–O"}, {"frequency_cm-1": 543, "symmetry": "A1 (∥ c)", "relative_intensity": 0, "raman_active": true, "kinetic_energy": "O 97%", "motion": "stretches Cr–O"}, {"frequency_cm-1": 545, "symmetry": "B2", "relative_intensity": null, "raman_active": true, "kinetic_energy": "O 93%", "motion": "stretches Cr–O"}, {"frequency_cm-1": 552, "symmetry": "E (⊥ c)", "relative_intensity": 3, "raman_active": true, "kinetic_energy": "O 93%", "motion": "stretches Ru–O and Cr–O"}, {"frequency_cm-1": 556, "symmetry": "A1 (∥ c)", "relative_intensity": 0, "raman_active": true, "kinetic_energy": "O 98%", "motion": "stretches Cr–O"}, {"frequency_cm-1": 565, "symmetry": "E (⊥ c)", "relative_intensity": 79, "raman_active": true, "kinetic_energy": "O 92%", "motion": "stretches Ru–O and Cr–O"}, {"frequency_cm-1": 594, "symmetry": "E (⊥ c)", "relative_intensity": 59, "raman_active": true, "kinetic_energy": "O 93%", "motion": "stretches Ru–O"}, {"frequency_cm-1": 608, "symmetry": "B2", "relative_intensity": null, "raman_active": true, "kinetic_energy": "O 82%", "motion": "stretches Cr–O"}, {"frequency_cm-1": 649, "symmetry": "A1 (∥ c)", "relative_intensity": 1, "raman_active": true, "kinetic_energy": "O 100%", "motion": "stretches Ru–O"}, {"frequency_cm-1": 657, "symmetry": "B2", "relative_intensity": null, "raman_active": true, "kinetic_energy": "O 98%", "motion": "stretches Ru–O and Cr–O"}, {"frequency_cm-1": 660, "symmetry": "A1 (∥ c)", "relative_intensity": 6, "raman_active": true, "kinetic_energy": "O 97%", "motion": "stretches Cr–O and Ru–O"}, {"frequency_cm-1": 678, "symmetry": "B2", "relative_intensity": null, "raman_active": true, "kinetic_energy": "O 86%", "motion": "stretches Ru–O"}, {"frequency_cm-1": 719, "symmetry": "A1 (∥ c)", "relative_intensity": 0, "raman_active": true, "kinetic_energy": "O 99%", "motion": "stretches Ru–O"}, {"frequency_cm-1": 742, "symmetry": "B2", "relative_intensity": null, "raman_active": true, "kinetic_energy": "O 98%", "motion": "stretches Ru–O"}]}, "ground_state": {"method": "r²SCAN+U", "program": "dft", "energy_above_hull_meV_per_atom": 39, "magnetic_order": "ferrimagnetic"}, "notes_on_the_results": {"notes": ["In r²SCAN+U the gap is under 0.3 eV, so the crystal was relaxed again in PBEsol+U, with a U of 2.8 eV on Cr and 3.5 eV on Ru. These results are for that crystal, and the structure that is given is the one from which it began. The new cell is 0.2% smaller, and its gap on the k-mesh is 0.30 eV.", "The Born charges, as means over directions and each element's atoms, are 3.15 for Cr, 4.89 for Sn, 6.55 for Ru and −2.43 for O. A line's dipole needn't follow from the mean Born charges, since their principal values run from 2.24 to 3.97 for Cr, from 3.69 to 5.55 for Sn and from −4.36 to −0.99 for O.", "The remaining notes are on the crystal's structure and ground state.", "The crystal has moments on Ru, which has no U, and in our tests on such compounds so narrow a gap in r²SCAN+U was typically a seventh of HSE06's."]}, "run_times": {"this_property": ["PBEsol+U single point, 14 runs (18 atoms, spin-polarised): from 12 s (32 k-points, light settings) to 50 s (256 k-points) on 4 vCPUs (Intel Xeon), summing to 6.1 min.", "PBEsol+U search for the lowest filling of the orbitals, 2 runs (18 atoms, spin-polarised, light settings): 12 s (16 k-points) and 13 s (18 k-points) on 4 vCPUs (Intel Xeon).", "PBEsol+U relaxation (18 atoms, 100 k-points, spin-polarised, 5 steps): 28 s on 16 vCPUs (Intel Xeon).", "PBEsol+U single point with band energies (18 atoms, 192 k-points, bands at 66 k-points, spin-polarised): 23 s on 16 vCPUs (Intel Xeon).", "PBEsol+U single point with band energies (18 atoms, 192 k-points, bands at 15 k-points, spin-polarised): 45 s on 4 vCPUs (Intel Xeon).", "PBEsol+U DFPT Γ-point phonons, permittivity and Born charges with their ground state (18 atoms, 192 k-points, further k-points of its own for the field's response, spin-polarised): 2.5 min on 16 vCPUs (AMD EPYC).", "Together these used 82 vCPU-minutes."]}}